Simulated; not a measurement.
{"material": "amorphous SiO₂/largely crystalline HfO₂ with an oxide layer of 50% Ag and 50% V", "family": "dipole layers between amorphous silica and largely crystalline hafnia", "design": {"dopant": "Ag", "codopant": "V", "share": 50}, "added_cations_1e14_per_cm2": {"Ag": 3.63, "V": 3.63}, "method": "Learned potentials made this structure. NEP89 quenched the two films, and PET-MAD relaxed them, and then, with every mass set to 25 u, melted the middle of the stack at 5000 K, held it at 3200 K for 4.5 ps, cooled it to 1400 K in 9 ps and then to 100 K, and relaxed it. r²SCAN at 500 eV (PAW, Γ point, dipole correction) then relaxed it for up to 12 steps, towards 0.12 eV/Å. Atoms tagged 0 stayed where the potentials put them, and those tagged 2 moved as one body. The undoped stacks' and crystalline oxides' values were calculated beforehand in the DFT code, with the same PAW files. A threshold shift is the vacuum step of a blank, which is the same stack with a layer of HfO₂, less this stack's.", "check_against_measurements": "This method missed its check: for six elements, differences between mean shifts were 0.32 V off, where 0.25 was allowed and predicting no change gives 0.44. That supports a large change's direction, and not its size. The other quantities are unchecked. No measured shift was compared for Ag. No measured shift was compared for V.", "limits": "There is no silicon channel, gate metal or fixed charge, and the layer was put at the interface by hand. The potentials have no explicit long-range electrostatics. PET-MAD's energies favour large dipoles more than r²SCAN's do, so it probably exaggerates differences between layers. The slab's free faces can set its gap. The melt's height is fixed by an assumed volume for each oxide, which the added thickness mostly repeats.", "note": "This is one small glass. Its step scatters from glass to glass by 0.6 to 1.2 V, depending on the layer, so only the mean of many is a prediction. A state's shares are as the DFT code divides it among the atoms, and another division would give other shares.", "zero_of_the_shifts": "The blank only adds HfO₂ to HfO₂, which should shift nothing, yet its vacuum step lies 0.26 ± 0.05 V from that of the stack with no layer, for an unknown cause. So the zero of these shifts is unsure by about that much, and those from the blank were mostly more negative than the measured ones.", "threshold_shift_of_all_cells_V": {"mean": -0.588, "standard_error": 0.077, "cells": 123, "mean_from_the_stack_with_no_layer": -0.32}, "r2SCAN": {"vacuum_step_hafnia_less_silica_eV": -1.123, "slab_gap_eV": 1.405, "highest_filled_state_shares": {"Si": 0.01, "O": 0.43, "Hf": 0.02, "V": 0.01, "Ag": 0.54}, "lowest_empty_state_shares": {"Si": 0.02, "O": 0.25, "Hf": 0.0, "V": 0.72, "Ag": 0.01}, "threshold_shift_V": -0.672, "largest_force_left_eV_per_angstrom": 0.654, "dopants": {"Ag": {"effective_coordination_number": 3.68, "oxygen_bond_angstrom": 2.337, "share_of_its_oxygens_on_Si": 0.14, "share_of_its_oxygens_on_Hf": 0.57}, "V": {"effective_coordination_number": 3.8, "oxygen_bond_angstrom": 1.721, "share_of_its_oxygens_on_Si": 0.4, "share_of_its_oxygens_on_Hf": 0.27}}, "Si_O_Si_bridges": 44, "oxygens_on_one_Si": 8, "O_O_bonds": 0}, "structure_from_the_learned_potentials": {"cell_angstrom": [10.5, 10.5, 29.0], "elements": "Si O O Si O O Si O O O O O O O O O O O Si Si O Si O O O O Si Si O O Si O O Si Si O Si O Si Si O O O O Si Si O O O O O O O Si Si O O O Si Si Si O O Si O O O Si O O O Si O O O O Hf O O O O Hf O O O O Hf O O O O O O Hf O Hf O O Hf O O O O Hf Hf Hf Hf Hf O Hf Hf Hf Hf O Hf Hf Hf O Hf O O O O Hf O Hf O O O O O O O O O O Hf O O Hf O Hf O O V O O V V O Ag V O O O O Ag O O Ag Ag O O O", "tags": "00100110100011011001000010011011101100100111100001101101110010010111010111121121111211222212122221221222112121112122112211122111221212221122211211111111111111111111", "positions_angstrom": [[9.808, 4.388, 6.062], [6.827, 3.411, 7.856], [0.318, 0.007, 13.495], [0.954, 9.727, 6.51], [6.502, 7.398, 5.514], [4.899, 6.633, 9.922], [2.99, 4.483, 9.235], [2.878, 5.903, 8.418], [8.451, 7.959, 9.787], [0.759, 0.532, 5.524], [5.803, 4.938, 6.066], [9.678, 7.114, 7.518], [5.624, 5.457, 12.229], [4.547, 10.019, 10.93], [9.866, 4.404, 7.677], [3.195, 8.472, 9.273], [10.358, 4.541, 12.903], [4.779, 7.23, 7.351], [6.358, 0.833, 6.498], [8.588, 9.438, 10.482], [8.28, 4.0, 5.668], [10.03, 7.358, 5.955], [0.396, 3.266, 5.57], [7.738, 0.859, 7.397], [6.387, 4.096, 10.261], [0.888, 8.255, 5.829], [6.811, 3.658, 6.26], [2.78, 7.548, 13.394], [10.294, 2.121, 14.853], [4.859, 0.7, 7.214], [0.036, 4.277, 9.164], [3.419, 6.958, 12.046], [7.446, 3.35, 12.57], [3.263, 0.778, 7.648], [5.8, 3.151, 9.109], [3.368, 4.714, 10.809], [3.914, 7.117, 8.694], [10.159, 9.804, 7.532], [5.854, 0.472, 10.946], [6.037, 6.415, 6.709], [4.265, 3.652, 8.675], [1.272, 8.14, 13.017], [5.857, 1.624, 9.758], [1.571, 3.748, 9.025], [4.361, 5.92, 11.286], [0.844, 1.93, 6.375], [7.196, 6.24, 7.868], [6.655, 10.052, 5.517], [10.175, 5.834, 5.388], [9.924, 4.564, 15.989], [0.068, 5.604, 10.206], [2.39, 1.992, 6.938], [1.842, 9.884, 11.202], [9.8, 0.582, 14.661], [7.415, 8.677, 5.911], [9.739, 9.184, 11.599], [9.689, 3.447, 10.345], [3.063, 0.689, 9.25], [9.21, 0.554, 8.044], [8.287, 7.394, 8.286], [0.678, 9.492, 12.288], [6.299, 2.237, 5.653], [8.869, 8.301, 5.267], [3.124, 9.84, 10.175], [10.222, 1.77, 7.574], [8.28, 5.476, 11.564], [7.131, 9.954, 10.985], [6.914, 4.615, 11.678], [7.6, 8.695, 7.553], [9.078, 0.219, 9.604], [2.43, 9.941, 7.178], [9.753, 4.76, 11.4], [6.219, 2.875, 19.787], [6.253, 2.648, 14.765], [6.231, 5.575, 19.961], [6.222, 9.118, 23.722], [2.693, 4.351, 18.491], [4.579, 0.433, 18.094], [2.723, 9.12, 23.724], [7.915, 3.305, 17.968], [2.507, 6.439, 14.507], [9.786, 9.768, 18.076], [1.021, 5.7, 18.09], [4.468, 6.715, 21.72], [6.243, 5.586, 16.414], [5.165, 0.228, 15.095], [4.466, 2.717, 23.296], [9.72, 6.679, 23.681], [0.97, 9.439, 21.911], [2.72, 3.865, 23.733], [9.698, 5.606, 19.99], [6.218, 1.424, 23.667], [2.679, 5.581, 20.112], [2.72, 0.054, 22.19], [0.962, 1.469, 21.711], [6.222, 0.055, 22.194], [4.466, 1.464, 21.71], [3.882, 8.666, 13.833], [9.721, 0.059, 22.197], [9.722, 9.122, 23.728], [9.7, 2.923, 19.719], [4.471, 9.437, 21.905], [7.97, 1.468, 21.714], [4.472, 7.971, 23.3], [0.898, 7.052, 19.586], [7.977, 1.812, 19.572], [0.968, 2.717, 23.301], [2.717, 9.611, 18.362], [6.215, 3.866, 23.723], [9.772, 4.375, 18.192], [8.042, 7.051, 19.62], [6.155, 4.407, 18.298], [7.973, 7.971, 23.301], [4.279, 5.714, 18.127], [6.218, 5.305, 22.2], [2.719, 5.306, 22.206], [4.486, 1.774, 19.582], [9.724, 10.205, 16.001], [0.971, 7.973, 23.306], [9.718, 1.426, 23.671], [4.456, 3.245, 18.009], [2.731, 2.877, 19.877], [1.782, 3.886, 15.01], [9.72, 5.309, 22.207], [7.973, 6.717, 21.718], [0.948, 1.777, 19.572], [9.703, 0.383, 19.935], [7.854, 8.348, 17.84], [7.971, 4.191, 21.914], [7.974, 9.44, 21.908], [2.616, 8.12, 19.837], [2.72, 6.678, 23.677], [8.269, 7.03, 15.294], [2.716, 1.424, 23.662], [0.969, 4.192, 21.919], [6.223, 6.675, 23.671], [6.182, 9.57, 18.493], [6.231, 0.336, 20.089], [4.466, 4.188, 21.908], [7.968, 2.719, 23.3], [9.718, 3.868, 23.733], [4.412, 7.011, 19.647], [6.293, 8.107, 19.904], [0.966, 6.72, 21.723], [7.225, 7.03, 16.518], [0.946, 8.436, 17.921], [8.293, 0.85, 13.958], [6.969, 1.945, 13.508], [4.536, 9.271, 15.367], [9.681, 8.223, 19.659], [1.503, 7.227, 16.211], [0.229, 3.812, 14.682], [4.466, 8.477, 18.293], [3.127, 9.456, 16.291], [5.928, 8.343, 16.135], [1.006, 0.425, 18.091], [10.124, 6.762, 14.151], [8.105, 5.896, 17.948], [5.818, 1.223, 12.397], [4.218, 5.696, 15.585], [6.511, 1.489, 16.612], [1.004, 3.208, 18.039], [2.751, 0.353, 20.027], [7.884, 0.411, 18.075]]}, "structure_after_r2SCAN": {"cell_angstrom": [10.5, 10.5, 29.0], "elements": "Si O O Si O O Si O O O O O O O O O O O Si Si O Si O O O O Si Si O O Si O O Si Si O Si O Si Si O O O O Si Si O O O O O O O Si Si O O O Si Si Si O O Si O O O Si O O O Si O O O O Hf O O O O Hf O O O O Hf O O O O O O Hf O Hf O O Hf O O O O Hf Hf Hf Hf Hf O Hf Hf Hf Hf O Hf Hf Hf O Hf O O O O Hf O Hf O O O O O O O O O O Hf O O Hf O Hf O O V O O V V O Ag V O O O O Ag O O Ag Ag O O O", "tags": "00100110100011011001000010011011101100100111100001101101110010010111010111121121111211222212122221221222112121112122112211122111221212221122211211111111111111111111", "positions_angstrom": [[9.808, 4.388, 6.062], [6.827, 3.411, 7.856], [0.236, 0.302, 13.238], [0.954, 9.727, 6.51], [6.502, 7.398, 5.514], [4.913, 6.644, 9.904], [2.995, 4.49, 9.241], [2.878, 5.903, 8.418], [8.407, 7.979, 9.785], [0.759, 0.532, 5.524], [5.803, 4.938, 6.066], [9.678, 7.114, 7.518], [5.572, 5.498, 12.226], [4.61, 10.004, 10.818], [9.866, 4.404, 7.677], [3.189, 8.476, 9.244], [10.418, 4.783, 12.744], [4.779, 7.23, 7.351], [6.358, 0.833, 6.498], [8.593, 9.447, 10.488], [8.28, 4.0, 5.668], [10.03, 7.358, 5.955], [0.396, 3.266, 5.57], [7.738, 0.859, 7.397], [6.332, 4.077, 10.28], [0.888, 8.255, 5.829], [6.811, 3.658, 6.26], [2.892, 7.828, 13.29], [10.358, 2.491, 14.602], [4.859, 0.7, 7.214], [0.041, 4.309, 9.149], [3.403, 7.088, 11.957], [7.372, 3.415, 12.609], [3.263, 0.778, 7.648], [5.797, 3.146, 9.097], [3.345, 4.77, 10.813], [3.914, 7.117, 8.694], [10.159, 9.804, 7.532], [5.877, 0.503, 10.881], [6.037, 6.415, 6.709], [4.265, 3.652, 8.675], [1.317, 8.351, 13.066], [5.89, 1.597, 9.653], [1.57, 3.762, 9.045], [4.332, 5.984, 11.272], [0.844, 1.93, 6.375], [7.196, 6.24, 7.868], [6.655, 10.052, 5.517], [10.175, 5.834, 5.388], [10.086, 5.086, 15.674], [0.002, 5.699, 10.081], [2.39, 1.992, 6.938], [1.857, 9.934, 11.134], [9.79, 0.977, 14.407], [7.415, 8.677, 5.911], [9.774, 9.156, 11.563], [9.686, 3.518, 10.337], [3.07, 0.715, 9.24], [9.21, 0.554, 8.044], [8.287, 7.394, 8.286], [0.679, 9.627, 12.224], [6.299, 2.237, 5.653], [8.869, 8.301, 5.267], [3.15, 9.85, 10.137], [10.222, 1.77, 7.574], [8.204, 5.525, 11.486], [7.17, 10.017, 11.036], [6.864, 4.637, 11.68], [7.6, 8.695, 7.553], [9.085, 0.223, 9.601], [2.43, 9.941, 7.178], [9.698, 4.892, 11.298], [6.354, 3.64, 19.476], [5.747, 3.014, 14.507], [6.375, 6.351, 19.648], [6.352, 9.927, 23.39], [2.836, 5.11, 18.16], [4.746, 1.179, 17.772], [2.854, 9.929, 23.392], [8.042, 3.89, 17.628], [2.934, 6.828, 14.513], [10.012, 10.517, 17.775], [1.111, 6.424, 17.785], [4.599, 7.524, 21.388], [6.379, 5.892, 16.003], [5.65, 0.504, 14.689], [4.597, 3.526, 22.964], [9.85, 7.488, 23.349], [1.101, 10.248, 21.579], [2.851, 4.674, 23.402], [9.808, 6.385, 19.66], [6.348, 2.233, 23.335], [2.796, 6.384, 19.763], [2.851, 0.864, 21.859], [1.093, 2.278, 21.379], [6.353, 0.864, 21.862], [4.597, 2.273, 21.379], [3.847, 9.135, 13.459], [9.852, 0.868, 21.865], [9.852, 9.931, 23.397], [9.827, 3.674, 19.402], [4.602, 10.246, 21.573], [8.101, 2.277, 21.383], [4.602, 8.78, 22.969], [1.016, 7.806, 19.244], [8.116, 2.51, 19.24], [1.098, 3.526, 22.969], [2.897, 10.364, 18.008], [6.346, 4.675, 23.392], [9.878, 5.08, 17.891], [8.082, 7.74, 19.25], [6.286, 5.117, 18.006], [8.104, 8.78, 22.97], [4.489, 6.427, 17.847], [6.349, 6.114, 21.868], [2.85, 6.115, 21.875], [4.614, 2.541, 19.264], [9.83, 10.622, 15.756], [1.102, 8.782, 22.974], [9.849, 2.235, 23.34], [4.566, 3.943, 17.66], [2.877, 3.673, 19.579], [1.934, 4.242, 14.659], [9.851, 6.118, 21.876], [8.104, 7.526, 21.387], [1.104, 2.544, 19.251], [9.878, 1.158, 19.622], [7.519, 8.804, 17.398], [8.102, 5.0, 21.582], [8.105, 10.249, 21.577], [2.758, 8.901, 19.49], [2.851, 7.487, 23.345], [8.221, 7.595, 14.905], [2.847, 2.233, 23.33], [1.1, 5.001, 21.587], [6.354, 7.484, 23.34], [6.307, 10.297, 18.255], [6.367, 1.148, 19.775], [4.596, 4.997, 21.577], [8.099, 3.528, 22.969], [9.848, 4.677, 23.401], [4.542, 7.776, 19.322], [6.415, 8.916, 19.706], [1.097, 7.529, 21.391], [7.134, 7.471, 16.087], [1.154, 9.179, 17.593], [8.216, 1.216, 13.922], [6.682, 2.056, 13.543], [4.658, 9.722, 14.914], [9.716, 8.945, 19.134], [2.0, 7.856, 16.078], [0.354, 4.16, 14.435], [4.639, 9.21, 17.936], [3.367, 10.143, 15.927], [5.672, 8.46, 15.51], [1.179, 1.183, 17.749], [10.304, 7.124, 14.411], [8.168, 6.46, 17.629], [5.73, 1.391, 12.236], [4.441, 5.187, 14.896], [6.503, 2.297, 16.452], [1.157, 3.943, 17.73], [2.9, 1.137, 19.673], [8.047, 0.994, 17.793]]}, "run_times": ["melt and quench of 2 cells with the learned potential PET-MAD, 64 runs (164 atoms): 2,254 to 5,257 s each on 4 vCPUs (AMD EPYC, Intel Xeon).", "r²SCAN relaxation, 126 runs (164 atoms): 85 to 1,202 s each on 16 vCPUs (AMD EPYC, Intel Xeon).", "HSE06 single point, 4 runs (164 atoms): 884 to 1,703 s each on 16 vCPUs (Intel Xeon)."]}